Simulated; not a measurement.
{"formula": "TeSe2", "space_group": "P2_1", "property": "infrared spectrum", "method": {"name": "r²SCAN+rVV10, from the harmonic vibrations at Γ and the Born charges, with the response to a field in r²SCAN", "program": "dft", "known_error": "In our tests of r²SCAN on 200 measured infrared and Raman lines of 41 crystals, half of the frequencies were within 1.6% and nine in ten within 7%, soft ones worst, but no intensity was compared with a measurement."}, "notes": ["By symmetry, the optical modes are 8A + 7B, seen in both Raman and infrared spectra.", "Only a few kinds of bond are examined in naming a mode's motion, so it may also stretch others.", "The lines are at their harmonic, transverse frequencies. Stability away from Γ wasn't calculated. Intensities are areas, averaged over directions and for a mole of the formula as it's written. A relative one has the largest as 100. Brackets give the direction of the field that is absorbed. Only the main shares of the kinetic energy are given.", "The values leave out spin–orbit coupling.", "The remaining notes are on the crystal's structure and ground state.", "Without spin–orbit coupling, a narrow gap in r²SCAN+rVV10 of a compound of Sb, Te, Hg or Tl can be too wide as well as too narrow."], "structure": {"cell": {"a": 5.245, "b": 4.15, "c": 8.799, "beta": 102.66}, "sites": [["Te", "2a", 0.0989, 0, 0.2296], ["Se", "2a", 0.2839, 0.8975, 0.8781], ["Se", "2a", 0.489, 0.391, 0.331]], "relaxed_in": "r²SCAN+rVV10", "starting_structure": "a calculated one from the Alexandria database"}, "values": {"infrared_active_lines": 15, "strongest_line_cm-1": 99, "its_intensity_km_per_mol": 141, "total_intensity_km_per_mol": 351, "highest_polar_longitudinal_frequency_cm-1": 227, "lines": [{"frequency_cm-1": 31, "symmetry": "B (⊥ b)", "relative_intensity": 0, "raman_active": true, "kinetic_energy": "Te 52%, Se 48%"}, {"frequency_cm-1": 40, "symmetry": "A (∥ b)", "relative_intensity": 2, "raman_active": true, "kinetic_energy": "Se 53%, Te 47%"}, {"frequency_cm-1": 52, "symmetry": "A (∥ b)", "relative_intensity": 0, "raman_active": true, "kinetic_energy": "Se 57%, Te 43%"}, {"frequency_cm-1": 88, "symmetry": "A (∥ b)", "relative_intensity": 0, "raman_active": true, "kinetic_energy": "Se 62%, Te 38%"}, {"frequency_cm-1": 97, "symmetry": "B (⊥ b)", "relative_intensity": 17, "raman_active": true, "kinetic_energy": "Se 63%, Te 37%"}, {"frequency_cm-1": 99, "symmetry": "A (∥ b)", "relative_intensity": 100, "raman_active": true, "kinetic_energy": "Se 54%, Te 46%"}, {"frequency_cm-1": 107, "symmetry": "B (⊥ b)", "relative_intensity": 13, "raman_active": true, "kinetic_energy": "Se 61%, Te 39%"}, {"frequency_cm-1": 124, "symmetry": "A (∥ b)", "relative_intensity": 22, "raman_active": true, "kinetic_energy": "Se 75%, Te 25%"}, {"frequency_cm-1": 133, "symmetry": "B (⊥ b)", "relative_intensity": 9, "raman_active": true, "kinetic_energy": "Se 77%, Te 23%"}, {"frequency_cm-1": 181, "symmetry": "A (∥ b)", "relative_intensity": 19, "raman_active": true, "kinetic_energy": "Se 82%, Te 18%"}, {"frequency_cm-1": 184, "symmetry": "B (⊥ b)", "relative_intensity": 25, "raman_active": true, "kinetic_energy": "Se 76%, Te 24%"}, {"frequency_cm-1": 187, "symmetry": "B (⊥ b)", "relative_intensity": 15, "raman_active": true, "kinetic_energy": "Se 66%, Te 34%"}, {"frequency_cm-1": 189, "symmetry": "A (∥ b)", "relative_intensity": 0, "raman_active": true, "kinetic_energy": "Se 61%, Te 39%"}, {"frequency_cm-1": 221, "symmetry": "A (∥ b)", "relative_intensity": 0, "raman_active": true, "kinetic_energy": "Se 100%", "motion": "stretches Se–Se"}, {"frequency_cm-1": 223, "symmetry": "B (⊥ b)", "relative_intensity": 26, "raman_active": true, "kinetic_energy": "Se 99%", "motion": "stretches Se–Se"}]}, "ground_state": {"method": "r²SCAN+rVV10", "program": "dft", "energy_above_hull_meV_per_atom": 28, "magnetic_order": "none"}, "notes_on_the_results": {"notes": ["The Born charges, as means over directions and each element's atoms, are 1.72 for Te and −0.86 for Se. A line's dipole needn't follow from the mean Born charges, since their principal values run from −0.93 to 3.82 for Te and from −2.26 to 1.67 for Se.", "The remaining notes are on the crystal's structure and ground state.", "The crystal lies 28 meV per atom above another structure of this formula, one from the Materials Project in space group C2."]}, "run_times": {"this_property": ["r²SCAN+rVV10 finite-difference Γ-point phonons with their ground state (6 atoms, 120 k-points): 67 s on 16 vCPUs (AMD EPYC).", "r²SCAN DFPT permittivity and Born charges with their ground state (6 atoms, 120 k-points, further k-points of its own for the field's response): 50 s on 16 vCPUs (AMD EPYC).", "Together these used 31 vCPU-minutes."]}}